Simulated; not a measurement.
{"formula": "Mg2B2O5", "space_group": "P-1", "property": "point defect", "of": {"defect": "O vacancy", "site": ["O", "2i", 0.0632, 0.8618, 0.3001]}, "method": {"name": "DD-RSH-CAM supercell at one k-point, with the atoms held where r²SCAN left them after a search in PBEsol, and corrected for its size", "program": "VASP 6.6.1, with our DFT code for the band gap and the permittivities, and pydefect 0.10.1 for the correction", "known_error": "Seven anion vacancies' levels were 0.2 eV from measured ones on average."}, "notes": ["The remaining notes are on the crystal's structure and ground state.", "The gap in r²SCAN is typically 20 to 30% too narrow, by our tests."], "caution": "Some of these results are doubtful; see the notes after them.", "structure": {"cell": {"a": 3.111, "b": 6.162, "c": 9.202, "alpha": 104.43, "beta": 90.26, "gamma": 92.08}, "sites": [["Mg", "2i", 0.2313, 0.2098, 0.3543], ["Mg", "2i", 0.2657, 0.6271, 0.8973], ["B", "2i", 0.1644, 0.1205, 0.8308], ["B", "2i", 0.1995, 0.6817, 0.3569], ["O", "2i", 0.0632, 0.8618, 0.3001], ["O", "2i", 0.2357, 0.3042, 0.9466], ["O", "2i", 0.2416, 0.4775, 0.2583], ["O", "2i", 0.2708, 0.7249, 0.5053], ["O", "2i", 0.2771, 0.9069, 0.8197]], "relaxed_in": "r²SCAN", "starting_structure": "a measured one from the Crystallography Open Database"}, "values": {"host_band_gap_eV": 9.71, "stable_charges": [2, 0, -1, -2], "transition_levels": [{"charges": "+2/0", "above_valence_band_eV": 4.9, "below_conduction_band_eV": 4.81}, {"charges": "0/-1", "above_valence_band_eV": 7.85, "below_conduction_band_eV": 1.86}, {"charges": "-1/-2", "above_valence_band_eV": 8.25, "below_conduction_band_eV": 1.46}]}, "ground_state": {"method": "r²SCAN", "program": "our DFT code", "energy_above_hull_meV_per_atom": 0, "magnetic_order": "none"}, "notes_on_the_results": {"notes": ["Charges from +2 to −2 were calculated, in a supercell of 108 atoms whose images lie 10.3 Å apart. There, at one mean-value k-point, away from Γ, VASP relaxed 15 defect structures with PBEsol, and then, with r²SCAN, the best at each charge that the defect held. A relaxation stops, often at its first step in the second functional, once it is predicted to gain under 4 meV more in the first or 8 meV in the second, and that gain is counted. One that runs out of steps may have up to 50 meV left. The size correction (after Kumagai and Oba) uses a static permittivity of 6.2 to 7.3 by axis. Of three sites it is on the one that is lowest at a charge of +2, by 0.22 and 0.69 eV in PBEsol. Its other charges were started only there, and on another site its levels may differ. Of the five sites that O has, only three were calculated.", "VASP then ran DD-RSH-CAM on five of the defect's structures and on the perfect cell, with the atoms held. Those are the states that were stable in r²SCAN or might become so, and the hybrid hasn't tested any other charge. The valence-band top is the perfect cell's highest level, moved by r²SCAN's step from its k-point to the true top, and the gap of 9.7 eV is DD-RSH-CAM's by our DFT code. DD-RSH-CAM's share of exact exchange falls from 100% at short range to 37% at long range, which is the inverse of the crystal's electronic permittivity, and is half way between at 0.3 Å.", "As the Fermi level rises through the gap, the defect's charge goes from +2 to 0, then −1, then −2. (+2/0) lies 4.90 eV above the valence-band top and 4.81 eV below the conduction-band bottom. It takes more than one electron at once (negative U), and there the charge +1 lies 0.62 eV higher. (0/−1) lies 7.85 eV above the valence-band top and 1.86 eV below the conduction-band bottom. (−1/−2) lies 8.25 eV above the valence-band top and 1.46 eV below the conduction-band bottom.", "Counting from the valence-band top, the study from r²SCAN's energies, in HSE06's gap of 7.2 eV, has (+2/0) at 3.02 eV; (0/−1) at 5.81 eV; (−1/−2) at 6.22 eV. That puts (+2/0) 4.16 eV, (0/−1) 1.37 eV and (−1/−2) 0.96 eV below HSE06's conduction-band bottom.", "At a charge of +2, its 2 nearest B (at first 1.42 Å away) move about 0.6 Å outwards. At a charge of 0, its 2 nearest B (at first 1.42 Å away) move about 0.3 Å inwards. At a charge of −1, with one unpaired electron and 41% of the atoms' spin on two B, its 2 nearest B (at first 1.42 Å away) move about 0.35 Å inwards. At a charge of −2, its 2 nearest B (at first 1.42 Å away) move about 0.4 Å inwards.", "At a charge of 0, DD-RSH-CAM leaves a force of 0.8 eV/Å, net of any in the perfect cell, on an atom, so that state might gain up to some tenths of an eV by relaxing.", "In the study in r²SCAN, the last electron at a charge of −2 is bound hardly more deeply, if at all, than one that traps itself in the perfect crystal, which gains 1.06 eV with its self-interaction avoided. So it may belong or pass to the host, and that charge may not be stable. In our tests on nine oxides of Zn, Cd or main-group metals, DD-RSH-CAM's gap was always wider than the measured one, by 0.7 eV on average. So this gap may be too wide, and levels may lie nearer one edge or both than is given."]}, "run_times": {"this_property": ["Our DFT code, r²SCAN DFPT permittivity and Born charges with their ground state (18 atoms, 60 k-points, further k-points of its own for the field's response): 15 s on 16 vCPUs (AMD EPYC).", "Our DFT code, RPA@r²SCAN dielectric matrix at one q-point with its ground state (18 atoms, 4 k-points, 712 empty bands, 150 eV screening cutoff): 13 s on 16 vCPUs (AMD EPYC).", "Our DFT code, DD-RSH-CAM single point (18 atoms, 30 k-points): 37 s on 16 vCPUs (AMD EPYC).", "Our DFT code, DD-RSH-CAM's screened stand-in single point with band energies (18 atoms, 30 k-points, bands at 1 k-point): 58 s on 16 vCPUs (AMD EPYC).", "Our DFT code, r²SCAN single point (18 atoms, 60 k-points): 12 s on 4 vCPUs (AMD EPYC).", "Our DFT code, HSE06 single point with band energies (18 atoms, 30 k-points, bands at 1 k-point): 47 s on 16 vCPUs (AMD EPYC).", "Our DFT code, r²SCAN single point with band energies (18 atoms, 120 k-points, bands at 4 k-points): 9 s on 16 vCPUs (AMD EPYC).", "Our DFT code, r²SCAN DFPT Γ-point phonons, permittivity and Born charges with their ground state (18 atoms, 60 k-points, further k-points of its own for the field's response): 32 s on 16 vCPUs (AMD EPYC).", "pydefect, finite-size charge corrections, 20 runs: 2 to 6 s each on 4 vCPUs, summing to 54 s.", "Its runs, timed or not, include those on the perfect crystal, and the semilocal search for the defect's structures."]}}